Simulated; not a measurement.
{"formula": "Mg3Ti2VN6", "space_group": "P-1", "property": "relaxed structure and formation energy", "method": {"name": "r²SCAN", "program": "dft", "known_error": "On compounds other than oxides and halides in our tests, it missed measured formation enthalpies by 0.06 eV per atom and volumes by 1.6% on average. Its competing phases and elements may have used any of our builds. Put on one zero, their energies agreed within 0.13 meV per atom in nine of ten, but about one magnetic run in fifty ended in another state."}, "notes": ["A learned potential took the relaxation's first steps, and DFT finished it. No distortion of lower symmetry was looked for, except any that an order of spins or orbitals brings, so the crystal may be unstable against one.", "The hull is built from a list of measured and predicted phases of these elements, in the same method. Most of those were relaxed by a learned potential and then loosely by DFT, which in a few left the potential's cell as it was.", "In our tests the cohesive energies of 22 transition metals missed by 0.4 eV per atom on average, and a compound carries its elements' errors in proportion.", "A label such as Mg1 counts that element's sites, in the structure's order.", "The formation energy is relative to hcp Mg, ω-Ti (lower in r²SCAN than its usual form), bcc V and N₂ molecules.", "Our list of phases has no other structure of this formula, so none was compared.", "Its gap is called direct or indirect in the zone of the magnetic cell, which is twice as large as the crystal's primitive cell and folds its bands.", "r²SCAN can choose the wrong magnetic order, or give one to a crystal that really has none."], "caution": "Some of these results are doubtful; see the notes after them.", "structure": {"cell": {"a": 5.99, "b": 6.065, "c": 6.766, "alpha": 104.03, "beta": 102.89, "gamma": 90.09}, "sites": [["Mg", "2i", 0.0769, 0.33, 0.3273], ["Mg", "2i", 0.2516, 0.0048, 0.0035], ["Mg", "2i", 0.4132, 0.6646, 0.6613], ["Ti", "2i", 0.0761, 0.8199, 0.3136], ["Ti", "2i", 0.4001, 0.1566, 0.6552], ["V", "2i", 0.274, 0.5135, 0.01], ["N", "2i", 0.0075, 0.7408, 0.0109], ["N", "2i", 0.1681, 0.4047, 0.6745], ["N", "2i", 0.1703, 0.9326, 0.6646], ["N", "2i", 0.3272, 0.5868, 0.3156], ["N", "2i", 0.3375, 0.0759, 0.3445], ["N", "2i", 0.4961, 0.734, 0.002]], "relaxed_in": "r²SCAN", "before_relaxation": {"source": "a calculated one, made by putting other elements into a structure from the Materials Project or the Crystallography Open Database and relaxing it with the learned potential PET-OMat", "space_group": "C2/m", "cell": {"a": 13.232, "b": 3.003, "c": 6.093, "beta": 104.64}, "sites": [["Mg", "2a", 0, 0, 0], ["Mg", "4i", 0.334, 0, 0.6665], ["Ti", "4i", 0.3341, 0, 0.1667], ["V", "2c", 0, 0, 0.5], ["N", "4i", 0.1596, 0, 0.5912], ["N", "4i", 0.1704, 0, 0.0733], ["N", "4i", 0.4965, 0, 0.2647]]}}, "values": {"formation_energy_eV_per_atom": -1.426, "energy_above_hull_meV_per_atom": 20, "cohesive_energy_eV_per_atom": 5.42, "band_gap_eV": 0.18, "gap_is_direct": false, "least_direct_gap_eV": 0.2, "density_g_per_cm3": 4.35, "volume_Å3_per_atom": 9.67, "magnetic_order": "antiferromagnetic", "kind_of_order_is_decided_in_this_method": true, "net_moment_μB_per_formula_unit": 0.0, "dimensions_of_bonding": 3, "is_polar": false, "nearest_neighbours_Å": {"V–N": 1.9, "Ti–N": 1.93, "Mg–N": 2.16}, "neighbours": {"Mg1, Mg2 and Mg3": "6 N at 2.16 to 2.22 Å [MgN₆ octahedron, angles 84 to 96°]", "Ti1 and Ti2": "6 N at 1.93 to 2.25 Å, 2 V at 2.88 to 3.05 Å, 4 Ti at 2.91 to 3.21 Å and 6 Mg at 2.97 to 3.10 Å [TiN₆ octahedron, uneven bonds, angles 81 to 95°]", "V": "6 N at 1.90 to 2.24 Å, 2 V at 2.74 and 3.26 Å, 4 Ti at 2.88 to 3.05 Å and 6 Mg at 2.99 to 3.09 Å [VN₆ octahedron, uneven bonds, angles 82 to 96°]", "N1": "1 Ti at 1.93 Å, 2 V at 2.11 and 2.24 Å and 3 Mg (1 at 2.16, 1 at 2.18 and 1 at 2.19 Å)", "N2 and N4": "2 Ti at 2.03 to 2.20 Å, 1 V at 1.96 to 2.15 Å and 3 Mg at 2.18 to 2.22 Å", "N3 and N5": "3 Ti at 1.95 to 2.25 Å and 3 Mg at 2.17 to 2.20 Å", "N6": "2 V at 1.90 and 2.04 Å, 3 Mg (1 at 2.18 and 2 at 2.20 Å) and 1 Ti at 2.19 Å"}, "shortest_distances_of_other_pairs_Å": {"Mg–Mg": 2.95}, "lowest_mixture_of_other_formulas": [{"formula": "MgTiN2", "space_group": "R-3m", "share_of_atoms": 0.667, "formation_energy_eV_per_atom": -1.564, "structure_is_from": "the Materials Project"}, {"formula": "Mg2VN3", "space_group": "Cmc2_1", "share_of_atoms": 0.25, "formation_energy_eV_per_atom": -1.161, "structure_is_from": "the Materials Project"}, {"formula": "VN", "space_group": "P-6m2", "share_of_atoms": 0.083, "formation_energy_eV_per_atom": -1.355, "structure_is_from": "the Materials Project"}], "energy_above_that_mixture_meV_per_atom": 20}, "notes_on_the_results": {"notes": ["The crystal's relaxation began in space group C2/m with 12 atoms in the primitive cell, and didn't keep that symmetry.", "Through their 6 N, Mg1 and Mg3 each share edges with 6 Mg, 4 Ti and 2 V, and corners with 5 Ti and 1 V. Through its 6 N, Mg2 shares edges with 6 Mg, 4 Ti and 2 V, and corners with 2 Ti and 4 V. Through its 6 N, each Ti shares edges with 6 Mg, 4 Ti and 2 V, and corners with 6 Mg. Through its 6 N, V shares edges with 6 Mg, 4 Ti and 2 V, and corners with 6 Mg.", "Calculated moments can open a gap as narrow as this crystal's in one that is really a metal, as r²SCAN's do in TaSe₂, though a real gap may also be wider."]}, "run_times": {"relaxation_and_ground_state": ["r²SCAN single point (12 atoms, 96 k-points, spin-polarised): 16 s on 4 vCPUs (AMD EPYC).", "r²SCAN single point, 20 runs: from 6 s (12 atoms, 450 k-points, light settings) to 2.1 min (48 atoms, 240 k-points, spin-polarised) on 16 vCPUs (AMD EPYC), summing to 13 min.", "r²SCAN relaxation, 3 runs (spin-polarised): from 27 s (12 atoms, 405 k-points, 6 steps) to 2.5 min (48 atoms, 48 k-points, 10 steps) on 16 vCPUs (AMD EPYC), summing to 5.0 min.", "r²SCAN single point with band energies, 3 runs (48 atoms, 240 k-points, spin-polarised): from 2.2 min (bands at 15 k-points) to 3.6 min (bands at 190 k-points) on 16 vCPUs (AMD EPYC), summing to 8.3 min.", "Together these used 7.1 vCPU-hours."]}}